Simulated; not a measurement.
{"formula": "LiF", "space_group": "Fm-3m", "property": "the electronic and static permittivities, Born charges and optical vibrations at Γ", "method": {"name": "a repeat of the dielectric response, starting from the crystal as relaxed in r²SCAN", "program": "VASP 6.6.1", "run_in": "r²SCAN", "the_first_calculation_was_run_in": "r²SCAN", "as_run": ["VASP calculated the response to a field from finite fields, and the vibrations at Γ from displacements in r²SCAN, for the crystal as our DFT code relaxed it."], "by_quantity": ["birefringence: r²SCAN, of the electrons alone, at long wavelengths; in size", "refractive index: r²SCAN, of the electrons alone, at long wavelengths"], "the_first_calculation_in_general": "Perturbation theory gives the electronic permittivity and, except in most magnets, the Born charges. Where it can't take the ground state's functional, another stands in. Harmonic vibrations give the ions' part. Against measurements, r²SCAN's electronic permittivity was typically 5% off (HSE06's 2%), at worst 31% high or 66% low, and the top frequency 3%. Across 120 crystals, r²SCAN's static permittivity was typically 4% off below 20, and 21% above. Our DFT code gives the electrons' response and force constants. A repeat uses VASP. Our own scripts take slopes where runs give only forces or Berry phases, impose symmetry and sum rules, find the modes, and apply Gonze and Lee's formulas.", "caveats": ["VASP's response to a field is on a fixed k-mesh, and unlike our DFT code's has no test of its own error."]}, "notes": ["VASP calculated the response to a field from finite fields, and the vibrations at Γ from displacements in r²SCAN, for the crystal as our DFT code relaxed it.", "VASP's response to a field is on a fixed k-mesh, and unlike our DFT code's has no test of its own error. We set its finite fields up to 2.5 times as strong as those from which VASP warns of tunnelling."], "structure": {"cell": {"a": 3.99}, "sites": [["Li", "4a", 0, 0, 0], ["F", "4b", 0.5, 0.5, 0.5]], "relaxed_in": "r²SCAN", "starting_structure": "a measured one from the Crystallography Open Database"}, "values": {"electronic_permittivity": 1.99, "refractive_index": 1.411, "birefringence": 0, "lowest_optical_vibration_at_Γ_in_cm⁻¹": 343, "highest_vibration_at_Γ_without_the_longitudinal_shift_in_cm⁻¹": 343, "highest_vibration_at_Γ_with_the_longitudinal_shift_in_cm⁻¹": 673}, "notes_on_the_results": {"notes": ["Electronic permittivity ε∞, with the ions held: 1.99. Well below the gap and above the vibrations, the mean gives a refractive index of 1.411.", "Born charges in e, as means over directions: Li +1.05, F −1.05.", "Static permittivity, with the ions free and the cell held: 7.65. The ions' part comes from the vibration at 343 cm⁻¹, whose kinetic energy is 73% Li and 27% F.", "Optical vibrations at Γ, without the longitudinal shift, in cm⁻¹: 343* (×3). Those marked * are infrared-active. With the field that a long polar wave brings, the highest frequency in any direction is 673 cm⁻¹."]}, "run_times": {"this_calculation": ["VASP, r²SCAN finite-field permittivity and Born charges with their ground state (2 atoms, 7×7×7 k-mesh): 4.0 min on 16 vCPUs (AMD EPYC).", "VASP, r²SCAN forces in one displaced cell for Γ phonons, 4 runs (2 atoms, 8×8×8 k-mesh): 11 to 18 s each on 16 vCPUs, summing to 59 s.", "Together these used 80 vCPU-minutes."]}}